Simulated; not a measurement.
{"formula": "KAgIrF6", "space_group": "P312", "property": "band gap", "method": {"name": "HSE06, without phonons or spin–orbit coupling", "program": "dft", "known_error": "In our one test on a magnet of a 4d or 5d metal HSE06's gap was about 2 eV wider than the measured one, and in 44 magnetic insulators of 3d metals it missed by 0.7 eV on average."}, "notes": ["Whether the gap is direct is judged in the zone of the magnetic cell, which is twice as large as the crystal's primitive cell and folds its bands.", "Spin–orbit coupling, which is left out, may change this gap.", "An atomic sphere holds only a third to three quarters of a 4d or 5d ion's spin.", "The remaining notes are on the crystal's structure and ground state.", "The magnetic orders were compared without spin–orbit coupling, which is strong on Ir, and can change which is lowest.", "r²SCAN can choose the wrong magnetic order, or give one to a crystal that really has none."], "caution": "The crystal's structure or ground state is in some doubt; see the notes after the results.", "values": {"band_gap_eV": 2.02, "gap_type": "indirect", "least_direct_gap_eV": 2.12, "band_gap_with_spin_orbit_eV": null, "sizes_of_the_largest_moments_within_atomic_spheres_μB": {"Ir": 0.55}}, "structure": {"cell": {"a": 5.986, "c": 5.115}, "sites": [["K", "1a", 0, 0, 0], ["Ag", "1d", "1/3", "2/3", 0.5], ["Ir", "1f", "2/3", "1/3", 0.5], ["F", "6l", 0.3968, 0.061, 0.7107]], "relaxed_in": "r²SCAN", "starting_structure": "a calculated one from the Alexandria database"}, "ground_state": {"method": "r²SCAN", "program": "dft", "energy_above_hull_meV_per_atom": 24, "band_gap_eV": 0.45, "band_gap_with_spin_orbit_eV": 0.37, "magnetic_order": "antiferromagnetic", "kind_of_order_is_decided_in_this_method": false}, "notes_on_the_results": {"notes": ["HSE06 with spin–orbit coupling isn't set up here for magnets. The change that the coupling makes in r²SCAN would leave a gap of 1.94 eV, but what it does to this partly filled shell there needn't hold in HSE06.", "The remaining notes are on the crystal's structure and ground state.", "The magnetic order is undecided, since the lowest states are too close to rank with confidence.", "Spin–orbit coupling takes the ground state's largest spin moment from 0.51 to 0.28 μB."]}, "run_times": {"this_property": ["HSE06 single point with band energies (18 atoms, 32 k-points, bands at 1 k-point, spin-polarised): 34 s on 16 vCPUs (AMD EPYC)."]}}